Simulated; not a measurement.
{"formula": "TiV2Ir9", "space_group": "P4/mmm", "property": "orbital make-up of the electronic states", "method": {"name": "r²SCAN, with Löwdin's projections of the states", "program": "our DFT code", "known_error": "In our tests on 61 crystals, our DFT code and VASP agreed within 0.05 eV on a centre and 1 point on a share nine times in ten, but another choice of orbitals often changes a share by 10 to 60% of itself, and typically moves a centre by 0.1 eV, or by 0.3 for an early metal's d and 0.7 for a metal's p."}, "notes": ["Our DFT code projects the states on free atoms' orbitals, made orthogonal by Löwdin's method, and our own script averages over energy, so counts and shares are approximate.", "A shell's centre is the mean energy of the middle 80% of its filled states, over all its element's atoms, and its marks are the means around their 10% and 90% points. Its count includes its share of the bonds, so a formally empty shell has one too.", "Energies are from the Fermi level, and states are counted down to −12 eV, or −17 for Ti 3d and V 3d. A shell may have gaps between its marks, so its centre is a mean and needn't be a level. Weight in a distant band can pull a mark far out, and the centre too.", "Densities of states are of both spins, and are converged to about 5%, except beside narrow peaks and in dips. Those at the Fermi level are averaged over about 0.1 eV, so beside a steep edge they take in its tail.", "The rest of the states lies in shells that aren't named, such as most elements' outer s, or in no orbital, as between the atoms. Most metals' empty p shells aren't projected on, so their neighbours' counts and shares take in part of that weight.", "These states are calculated without spin–orbit coupling, which would split Ir 5d."], "structure": {"cell": {"a": 3.822, "c": 11.477}, "sites": [["Ti", "1a", 0, 0, 0], ["V", "2g", 0, 0, 0.3322], ["Ir", "1c", 0.5, 0.5, 0], ["Ir", "2e", 0, 0.5, 0.5], ["Ir", "2h", 0.5, 0.5, 0.3348], ["Ir", "4i", 0, 0.5, 0.1712]], "relaxed_in": "r²SCAN", "starting_structure": "a calculated one from the Alexandria database"}, "values": {"filled_shells": {"Ti 3d": {"electrons_per_atom": 2.8, "centre_eV": -2.82, "lower_mark_eV": -6.0, "upper_mark_eV": -0.7}, "V 3d": {"electrons_per_atom": 3.8, "centre_eV": -2.67, "lower_mark_eV": -6.0, "upper_mark_eV": -0.7}, "Ir 5d": {"electrons_per_atom": 7.9, "centre_eV": -3.64, "lower_mark_eV": -6.3, "upper_mark_eV": -1.0}}, "states_at_the_fermi_level_per_eV_per_atom": 0.44, "mean_states_per_eV_per_atom_in_ranges_from_the_fermi_level": {"−1.5 to 0 eV": 0.94, "−0.3 to 0 eV": 0.54, "0 to 0.3 eV": 0.38, "0 to 1.5 eV": 0.89}, "shares_at_the_fermi_level_percent": {"Ir 5d": 72, "V 3d": 15, "Ti 3d": 4, "the rest": 10}, "states_at_the_fermi_level_per_eV_per_atom_of_its_element": {"Ti 3d": 0.2, "V 3d": 0.39, "Ir 5d": 0.42}}, "ground_state": {"method": "r²SCAN", "program": "our DFT code", "energy_above_hull_meV_per_atom": 3, "magnetic_order": "none"}, "notes_on_the_results": {"notes": ["Within 1.5 eV of the Fermi level the density of states, per eV and atom and averaged over about 0.1 eV, is highest (1.48) at the upper end of that range. Within 1.5 eV of the Fermi level it is lowest (0.37) at +0.20 eV."]}, "run_times": {"this_property": ["Our DFT code, r²SCAN single point with density of states (12 atoms, 243 k-points, 1,734-point k-mesh for the density of states): 16 s on 16 vCPUs (AMD EPYC)."]}}